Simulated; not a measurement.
{"series": "Ions by the loss of SiH3 from As(SiH3)ₙ, in the gas", "what_changes": "the number of SiH3 ligands, n", "about": "These values are gathered from the members' own records, and the series may have further members that aren't given here. A pair of members is compared in the methods that have both. The methods disagree on it if two put it in opposite orders, each by more than any stated margin, and it's otherwise too close to tell if one is within that margin. Signs are counted likewise. A percentage is null where the mean size is within the margin. Agreement between methods doesn't show that they're right.", "quantities": [{"quantity": "the threshold at 0 K of dissociative attachment, with the electron on what is lost, in eV", "methods_and_checks": ["A threshold is the least energy that an electron has to bring for the parts at rest, with no barrier or resonance calculated, and a negative one means that the step gives out energy. Single points in PySCF, in a triple-zeta basis with diffuse functions (quadruple zeta for CCSD(T)), on ωB97X-D3(BJ) structures, with a shared spin–orbit shift and, unless the value is vertical, zero-point energy. A member may never have been made. Each ion has the lowest form that any start reached. Other isomers weren't searched for, and may lie lower. Thresholds of attachment aren't checked against measurements."], "members": [{"member": "e⁻ + As(SiH3) → As + SiH3⁻", "ωB97M-V": 1.03, "PBE0-D3(BJ)": 1.15, "r²SCAN-D4": 1.17, "B2GP-PLYP-D3(BJ)": 1.16, "CCSD(T)": 0.93}, {"member": "e⁻ + As(SiH3)2 → As(SiH3) + SiH3⁻", "ωB97M-V": 1.24, "PBE0-D3(BJ)": 1.35, "r²SCAN-D4": 1.32, "B2GP-PLYP-D3(BJ)": 1.41, "CCSD(T)": 1.21}, {"member": "e⁻ + As(SiH3)3 → As(SiH3)2 + SiH3⁻", "ωB97M-V": 1.44, "PBE0-D3(BJ)": 1.53, "r²SCAN-D4": 1.44, "B2GP-PLYP-D3(BJ)": 1.64, "CCSD(T)": 1.47}], "agreement": {"margin": 0.05, "all methods": {"on_each_member's_sign": {"agree": 3, "disagree": 0}, "on_each_pair's_order": {"agree": 3, "disagree": 0}}, "PBE0-D3(BJ) against ωB97M-V": {"on_each_member's_sign": {"agree": 3, "disagree": 0}, "on_each_pair's_order": {"agree": 3, "disagree": 0}, "mean_difference": 0.107, "mean_absolute_difference_as_percent_of_the_mean_size": 8.6, "mean_absolute_difference_in_changes_between_members_as_percent_of_their_mean_size": 7.3}, "r²SCAN-D4 against ωB97M-V": {"on_each_member's_sign": {"agree": 3, "disagree": 0}, "on_each_pair's_order": {"agree": 3, "disagree": 0}, "mean_difference": 0.0733, "mean_absolute_difference_as_percent_of_the_mean_size": 5.9, "mean_absolute_difference_in_changes_between_members_as_percent_of_their_mean_size": 34.1}, "B2GP-PLYP-D3(BJ) against ωB97M-V": {"on_each_member's_sign": {"agree": 3, "disagree": 0}, "on_each_pair's_order": {"agree": 3, "disagree": 0}, "mean_difference": 0.167, "mean_absolute_difference_as_percent_of_the_mean_size": 13.5, "mean_absolute_difference_in_changes_between_members_as_percent_of_their_mean_size": 17.1}, "CCSD(T) against ωB97M-V": {"on_each_member's_sign": {"agree": 3, "disagree": 0}, "on_each_pair's_order": {"agree": 3, "disagree": 0}, "mean_difference": -0.0333, "mean_absolute_difference_as_percent_of_the_mean_size": 4.3, "mean_absolute_difference_in_changes_between_members_as_percent_of_their_mean_size": 31.7}}}, {"quantity": "the threshold at 0 K of dissociative ionisation, in eV", "methods_and_checks": ["A threshold is the least energy that an electron has to bring for the parts at rest, with no barrier or resonance calculated, and a negative one means that the step gives out energy. Single points in PySCF, in a triple-zeta basis with diffuse functions (quadruple zeta for CCSD(T)), on ωB97X-D3(BJ) structures, with a shared spin–orbit shift and, unless the value is vertical, zero-point energy. A member may never have been made. Each ion has the lowest form that any start reached. Other isomers weren't searched for, and may lie lower. The check that follows covers only the members that are marked as within it. On 16 measured thresholds of dissociative ionisation (of halomethanes, three hydrides and three carbonyls), ωB97M-V is off by a mean of 0.25 eV (2.1%), which passes the limit of 3% that was set beforehand, as do its trends."], "members": [{"member": "e⁻ + As(SiH3) → As⁺ + SiH3 + 2 e⁻", "note": "One determinant may give only part of the spin–orbit lowering of the free As⁺, so thresholds that produce it may be too high.", "ωB97M-V": 12.09, "PBE0-D3(BJ)": 12.29, "r²SCAN-D4": 12.41, "B2GP-PLYP-D3(BJ)": 12.09, "CCSD(T)": 12.1}, {"member": "e⁻ + As(SiH3)2 → As(SiH3)⁺ (rearranged) + SiH3 + 2 e⁻", "note": "As(SiH3)⁺ has 1 new As–H contact at a bonding distance (1.62 Å). So this value isn't comparable with an intact ion's.", "ωB97M-V": 10.91, "PBE0-D3(BJ)": 10.94, "r²SCAN-D4": 10.9, "B2GP-PLYP-D3(BJ)": 10.93, "CCSD(T)": 10.96}, {"member": "e⁻ + As(SiH3)3 → As(SiH3)2⁺ (rearranged) + SiH3 + 2 e⁻", "note": "As(SiH3)2⁺ has 1 stretched or broken Si–H bond (1.99 Å) and 1 new As–H contact at a bonding distance (1.61 Å). So this value isn't comparable with an intact ion's.", "ωB97M-V": 10.78, "PBE0-D3(BJ)": 10.78, "r²SCAN-D4": 10.74, "B2GP-PLYP-D3(BJ)": 10.79, "CCSD(T)": 10.82}], "agreement": {"margin": 0.05, "all methods": {"on_each_member's_sign": {"agree": 3, "disagree": 0}, "on_each_pair's_order": {"agree": 3, "disagree": 0}}, "PBE0-D3(BJ) against ωB97M-V": {"on_each_member's_sign": {"agree": 3, "disagree": 0}, "on_each_pair's_order": {"agree": 3, "disagree": 0}, "mean_difference": 0.0767, "mean_absolute_difference_as_percent_of_the_mean_size": 0.7, "mean_absolute_difference_in_changes_between_members_as_percent_of_their_mean_size": 15.3}, "r²SCAN-D4 against ωB97M-V": {"on_each_member's_sign": {"agree": 3, "disagree": 0}, "on_each_pair's_order": {"agree": 3, "disagree": 0}, "mean_difference": 0.09, "mean_absolute_difference_as_percent_of_the_mean_size": 1.1, "mean_absolute_difference_in_changes_between_members_as_percent_of_their_mean_size": 27.5}, "B2GP-PLYP-D3(BJ) against ωB97M-V": {"on_each_member's_sign": {"agree": 3, "disagree": 0}, "on_each_pair's_order": {"agree": 3, "disagree": 0}, "mean_difference": 0.01, "mean_absolute_difference_as_percent_of_the_mean_size": 0.1, "mean_absolute_difference_in_changes_between_members_as_percent_of_their_mean_size": 1.5}, "CCSD(T) against ωB97M-V": {"on_each_member's_sign": {"agree": 3, "disagree": 0}, "on_each_pair's_order": {"agree": 3, "disagree": 0}, "mean_difference": 0.0333, "mean_absolute_difference_as_percent_of_the_mean_size": 0.3, "mean_absolute_difference_in_changes_between_members_as_percent_of_their_mean_size": 3.1}}}, {"quantity": "the threshold at 0 K of dissociative attachment, with the electron on what remains, in eV", "methods_and_checks": ["A threshold is the least energy that an electron has to bring for the parts at rest, with no barrier or resonance calculated, and a negative one means that the step gives out energy. Single points in PySCF, in a triple-zeta basis with diffuse functions (quadruple zeta for CCSD(T)), on ωB97X-D3(BJ) structures, with a shared spin–orbit shift and, unless the value is vertical, zero-point energy. A member may never have been made. Each ion has the lowest form that any start reached. Other isomers weren't searched for, and may lie lower. Thresholds of attachment aren't checked against measurements."], "members": [{"member": "e⁻ + As(SiH3) → As⁻ + SiH3", "ωB97M-V": 1.68, "PBE0-D3(BJ)": 1.68, "r²SCAN-D4": 1.59, "B2GP-PLYP-D3(BJ)": 1.69, "CCSD(T)": 1.59}, {"member": "e⁻ + As(SiH3)2 → As(SiH3)⁻ + SiH3", "ωB97M-V": 1.12, "PBE0-D3(BJ)": 1.11, "r²SCAN-D4": 0.99, "B2GP-PLYP-D3(BJ)": 1.15, "CCSD(T)": 1.02}, {"member": "e⁻ + As(SiH3)3 → As(SiH3)2⁻ + SiH3", "ωB97M-V": 0.73, "PBE0-D3(BJ)": 0.71, "r²SCAN-D4": 0.55, "B2GP-PLYP-D3(BJ)": 0.77, "CCSD(T)": 0.63}], "agreement": {"margin": 0.05, "all methods": {"on_each_member's_sign": {"agree": 3, "disagree": 0}, "on_each_pair's_order": {"agree": 3, "disagree": 0}}, "PBE0-D3(BJ) against ωB97M-V": {"on_each_member's_sign": {"agree": 3, "disagree": 0}, "on_each_pair's_order": {"agree": 3, "disagree": 0}, "mean_difference": -0.01, "mean_absolute_difference_as_percent_of_the_mean_size": 0.8, "mean_absolute_difference_in_changes_between_members_as_percent_of_their_mean_size": 2.1}, "r²SCAN-D4 against ωB97M-V": {"on_each_member's_sign": {"agree": 3, "disagree": 0}, "on_each_pair's_order": {"agree": 3, "disagree": 0}, "mean_difference": -0.133, "mean_absolute_difference_as_percent_of_the_mean_size": 11.3, "mean_absolute_difference_in_changes_between_members_as_percent_of_their_mean_size": 9.5}, "B2GP-PLYP-D3(BJ) against ωB97M-V": {"on_each_member's_sign": {"agree": 3, "disagree": 0}, "on_each_pair's_order": {"agree": 3, "disagree": 0}, "mean_difference": 0.0267, "mean_absolute_difference_as_percent_of_the_mean_size": 2.3, "mean_absolute_difference_in_changes_between_members_as_percent_of_their_mean_size": 3.2}, "CCSD(T) against ωB97M-V": {"on_each_member's_sign": {"agree": 3, "disagree": 0}, "on_each_pair's_order": {"agree": 3, "disagree": 0}, "mean_difference": -0.0967, "mean_absolute_difference_as_percent_of_the_mean_size": 8.2, "mean_absolute_difference_in_changes_between_members_as_percent_of_their_mean_size": 1.1}}}]}